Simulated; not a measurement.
{"formula": "K3MnH5", "space_group": "I4/mcm", "property": "magnetic ground state among collinear orders", "method": {"name": "r²SCAN", "program": "dft", "known_error": "On insulators without a U in our tests, it told rightly whether a magnet has a net moment or is an antiferromagnet in 124 of 135, missed measured ordered moments by 0.4 μB on average, and gave an order to 9 of 22 that really have none. Its competing phases and elements may have used one too. Put on one zero, their energies agreed within 0.13 meV per atom in nine of ten, but about one magnetic run in fifty ended in another state."}, "notes": ["The moments are spins alone, and a site's is that within a sphere whose radius is about 0.4 of its atom's shortest bond."], "caution": "Some of these results are doubtful; see the notes after them.", "structure": {"cell": {"a": 7.532, "c": 11.615}, "sites": [["K", "4a", 0, 0, 0.25], ["K", "8h", 0.182, 0.682, 0], ["Mn", "4b", 0, 0.5, 0.25], ["H", "4c", 0, 0, 0], ["H", "16l", 0.1297, 0.6297, 0.3434]], "relaxed_in": "r²SCAN", "starting_structure": "a calculated one from the Materials Project"}, "values": {"magnetic_order": "antiferromagnetic", "kind_of_order_is_decided_in_this_method": true, "net_moment_μB_per_formula_unit": 0.0, "site_moments_μB": {"Mn": [3.4, -3.4]}, "list_of_orders": [{"order": "the ground state's order (spins opposed in all of the Mn–Mn pairs at 5.33 Å and all at 5.81 Å)", "energy_meV_per_magnetic_atom": -23}, {"order": "spins opposed in all of the Mn–Mn pairs at 5.33 Å and none at 5.81 Å", "energy_meV_per_magnetic_atom": -22}, {"order": "spins opposed in half of the Mn–Mn pairs at 5.33 Å and all at 5.81 Å", "energy_meV_per_magnetic_atom": -12.6}, {"order": "spins opposed in half of the Mn–Mn pairs at 5.33 Å and half at 5.81 Å", "energy_meV_per_magnetic_atom": -12.3}, {"order": "parallel spins", "energy_meV_per_magnetic_atom": 0}]}, "ground_state": {"method": "r²SCAN", "program": "dft", "energy_above_hull_meV_per_atom": 0}, "notes_on_the_results": {"notes": ["By their coarse meshes of k-points, the list's energies can be several meV off.", "Spins are opposed in all of the Mn–Mn pairs at 5.33 Å and in all at 5.81 Å. The spins form alternating (101) layers, 3.2 Å apart.", "This is the lowest state found from seven collinear starts. The list's distances and energies, per Mn, are from rougher runs with fewer k-points, on the structure relaxed from parallel spins. With the full k-points, and relaxed only where that promised a gain, this state lies 23 meV per Mn below parallel spins. Relaxing this order promised next to no gain, so its structure is the one to which the parallel start relaxed. The list leaves out further states, from −12.0 up.", "Without a U, the gap in r²SCAN of a compound with moments on an open d shell can be several times too narrow."]}}